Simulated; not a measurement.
{"formula": "GaAl3N4", "space_group": "Pmn2_1", "property": "Seebeck coefficient against doping and temperature", "of": {"carriers": "electrons"}, "method": {"name": "Boltzmann equation at a constant relaxation time, on HSE06's bands with spin–orbit coupling, as our own script fitted them to its levels and r²SCAN's", "program": "The DFT code and BoltzTraP2 26.3.1"}, "notes": ["BoltzTraP2 interpolated the bands from 147 k-points that symmetry leaves distinct, and misses further points near the edges by about 1 meV.", "Each mass is that of one parabolic band with as many electrons and the same conductivity or Seebeck coefficient.", "The values without an axis are for grains of all orientations side by side.", "While one sign of carrier conducts, the coefficient depends on how the relaxation time changes with energy, and not on its length. The second set of values has scattering in proportion to the density of states, which in doped crystals missed measurements by more, nearly always falling short, and sometimes had the wrong sign.", "The highest power factor is sought among the dopings of 10¹⁷ to 10²¹ per cm³ that give the coefficient the carriers' own sign, and leave the Fermi level within 0.5 eV of the gap.", "Doping only moves the Fermi level in the static crystal's bands, which is crude at 10²¹ per cm³. Phonon drag and polarons are left out, and whether the crystal can be so doped or so heated isn't calculated.", "The remaining notes are on the crystal's structure and ground state.", "The gap in r²SCAN is typically 20 to 30% too narrow, by our tests."], "caution": "Some of these results are doubtful; see the notes after them.", "structure": {"cell": {"a": 6.248, "b": 5.41, "c": 5.039}, "sites": [["Ga", "2a", 0, 0.1661, 0], ["Al", "2a", 0, 0.8314, 0.4996], ["Al", "4b", 0.2499, 0.3339, 0.4995], ["N", "2a", 0, 0.1651, 0.3899], ["N", "2a", 0, 0.8248, 0.876], ["N", "4b", 0.2444, 0.6631, 0.3758]], "relaxed_in": "r²SCAN", "starting_structure": "a calculated one from the Alexandria database"}, "values": {"net_doping_per_cm3": [1e+18, 1e+19, 1e+20, 1e+21], "seebeck_coefficient_microvolt_per_K": {"300 K": [-337, -154, -42, null], "600 K": [-426, -234, -82, null], "900 K": [-480, -285, -116, null]}, "seebeck_coefficient_with_scattering_by_density_of_states_microvolt_per_K": {"300 K": [-288, -116, -24, null], "600 K": [-377, -188, -49, null], "900 K": [-429, -235, -74, null]}, "seebeck_coefficient_by_axis_microvolt_per_K": {"a": {"300 K": [-337, -154, -42, null], "600 K": [-427, -234, -82, null], "900 K": [-480, -286, -116, null]}, "b": {"300 K": [-336, -154, -42, null], "600 K": [-426, -234, -81, null], "900 K": [-480, -285, -116, null]}, "c": {"300 K": [-337, -154, -42, null], "600 K": [-427, -234, -81, null], "900 K": [-480, -285, -115, null]}}, "conductivity_over_relaxation_time_1e18_per_ohm_m_s": {"300 K": [0.094, 0.93, 8.5, null], "600 K": [0.091, 0.9, 8.3, null], "900 K": [0.088, 0.87, 8.1, null]}, "conductivity_over_relaxation_time_by_axis_1e18_per_ohm_m_s": {"a": {"300 K": [0.095, 0.94, 8.6, null], "600 K": [0.092, 0.91, 8.4, null], "900 K": [0.089, 0.88, 8.3, null]}, "b": {"300 K": [0.09, 0.88, 8.0, null], "600 K": [0.086, 0.86, 7.9, null], "900 K": [0.083, 0.83, 7.7, null]}, "c": {"300 K": [0.097, 0.96, 8.8, null], "600 K": [0.094, 0.93, 8.6, null], "900 K": [0.091, 0.9, 8.4, null]}}, "fermi_level_above_the_conduction_band_bottom_eV": {"300 K": [-0.03, 0.04, 0.25, null], "600 K": [-0.13, 0.01, 0.24, null], "900 K": [-0.24, -0.05, 0.22, null]}, "conductivity_mass_in_electron_masses": {"300 K": [0.3, 0.3, 0.33, null], "600 K": [0.31, 0.31, 0.34, null], "900 K": [0.32, 0.32, 0.35, null]}, "seebeck_mass_in_electron_masses": {"300 K": [0.29, 0.29, 0.3, null], "600 K": [0.3, 0.3, 0.31, null], "900 K": [0.3, 0.3, 0.31, null]}, "highest_power_factor_over_relaxation_time_1e10_W_per_m_K2_s": {"300 K": 2.2, "600 K": 6.2, "900 K": 11}, "doping_at_that_power_factor_per_cm3": {"300 K": 1e+19, "600 K": 4e+19, "900 K": 7e+19}, "seebeck_coefficient_at_that_power_factor_microvolt_per_K": {"300 K": -131, "600 K": -136, "900 K": -137}, "gap_of_these_bands_eV": 4.96}, "ground_state": {"method": "r²SCAN", "program": "dft", "energy_above_hull_meV_per_atom": 2, "magnetic_order": "none"}, "notes_on_the_results": {"notes": ["The bands are r²SCAN's, corrected by a fit to HSE06's own levels at 56 k-points. Near the edges the fit misses a point that is left out of it by about 1 meV, on average.", "The bands have a gap of 4.96 eV, against a gap of 4.18 eV in r²SCAN with spin–orbit coupling.", "Within 0.3 eV of their bottom, the conduction bands have minima at Γ (one valley).", "A null Seebeck coefficient at one doping is where the Fermi level would lie over 0.5 eV beyond the gap, which wasn't calculated."], "on_the_method": {"known_error": "In our only tests with gaps over 1 eV in r²SCAN, on three oxides and TiCoSb, whose gaps reach 2.2 eV, it fell short of all 14 measured coefficients, typically by a third."}}, "run_times": {"this_property": ["r²SCAN+SOC single point with band energies, 4 runs (16 atoms, 54 k-points): from 11 s (bands at 10 k-points) to 33 s (bands at 77 k-points) on 16 vCPUs, summing to 76 s.", "Gaussian-process model of a hybrid's correction to the bands, 3 runs: 1 to 2 s each on 4 vCPUs (Intel Xeon), summing to 5 s.", "HSE06+SOC single point with band energies, 2 runs (16 atoms, 24 k-points, light settings): 2.3 min (bands at 20 k-points) and 2.9 min (bands at 26 k-points) on 16 vCPUs (AMD EPYC).", "BoltzTraP2, band interpolation and Boltzmann transport (16 atoms, 16 bands, 147 irreducible k-points): 7 s on 4 vCPUs (Intel Xeon).", "BoltzTraP2, band interpolation and search for valleys (16 atoms, 16 bands, 147 irreducible k-points): 2 s on 4 vCPUs (Intel Xeon).", "Together these used 1.7 vCPU-hours."]}}